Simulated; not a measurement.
{"material": "NiAl(110) on B-ended TiB₂(0001) (aluminium diboride structure)", "family": "metal films on borides", "design": {"metal": "NiAl(110)", "substrate": "TiB2(0001):B"}, "interface": "NiAl(110) on B-ended TiB₂(0001) (aluminium diboride structure)", "metal_structure": "caesium chloride", "model": "A clean film on a clean face, at 0 K. It is strained to a common cell with at least six of its atoms to a layer, and never to a smaller one or a multiple of that, even where the two lattices match, so it usually meets the face at many different sites. The work of adhesion is the work to part them, or twice the metal's surface energy if that is less. The contact angle follows from it by the Young–Dupré equation.", "method": "r²SCAN+rVV10 with PAW at 450 eV, in the DFT code. The learned potential PET-MAD searched for the face's reconstruction and the film's placing, and DFT relaxed the lowest that it found, with the ceramic's lower half held and the film's outer layers rigid. There is no dipole correction. Each material's crystal and surface energy, and an insulator's band edges, were calculated once beforehand, and aren't among this design's timed runs.", "check_against_measurements": {"summary": "The work of adhesion was compared with published wetting, mostly read at second hand (Samsonov 1973, Passerone 2006 and 2007, and others). Nearly all is of liquid drops, whose works were divided by 0.78, the median ratio of the liquids' measured tensions to the calculated surface energies. On 18 pairs, changes were 1.21 J/m² off, against 1.36 for predicting none. All 18 were calculated to wet fully, though 13 were measured at over 90°, perhaps on oxidised faces. Each value is then twice the metal's surface energy, whatever the substrate. With one disputed pair, Cu on TiB₂, the method is no better than predicting no change. The height is unchecked. Those pairs are all on TiB₂, ZrB₂ and HfB₂, so the other borides are unchecked, as are films of Sb, Bi and compounds.", "properties": {"work of adhesion": {"bar": "missed, with an error in a change of 1.21 J/m² where at most 0.45 was allowed, and 55% of signs right where 80% were needed", "least_change_taken_as_resolved": "1.3 J/m²"}}}, "known_limit": "The work to part is the strained film's, while the metal's surface energy is the unstrained one. The contact angle, the cap on the work of adhesion and any interface energy therefore mix the two, and may be biased where the strain changes the film's area by over 5%, as it does in this cell. The size of that bias wasn't calculated.", "warnings": ["The film is perfectly ordered, and none of its elements is let gather at a face. Its contact angle is only formal."], "work_of_adhesion_J_per_m2": 3.91, "work_to_part_J_per_m2": 3.91, "work_to_part_before_sides_relax_J_per_m2": 4.44, "work_to_part_by_PET_MAD_J_per_m2": 2.81, "given_back_as_sides_relax_J_per_m2": {"film": 0.32, "ceramic": 0.21}, "contact_angle_degrees": 17, "metal_surface_energy_J_per_m2": 2.0, "ceramic_surface_energy_mean_of_both_faces_J_per_m2": 4.68, "first_layer_above_highest_ceramic_atom_angstrom": 1.83, "first_layer_to_nearest_ceramic_atom": {"Al–Ti": {"least_angstrom": 3.57, "mean_angstrom": 3.74, "film_atoms": 8, "film_atoms_near_the_least": 7, "near_means_within_angstrom": 0.35}, "Al–B": {"least_angstrom": 2.13, "mean_angstrom": 2.2, "film_atoms": 8, "film_atoms_near_the_least": 8, "near_means_within_angstrom": 0.35}, "Ni–Ti": {"least_angstrom": 2.86, "mean_angstrom": 3.7, "film_atoms": 8, "film_atoms_near_the_least": 1, "near_means_within_angstrom": 0.35}, "Ni–B": {"least_angstrom": 2.07, "mean_angstrom": 2.14, "film_atoms": 8, "film_atoms_near_the_least": 8, "near_means_within_angstrom": 0.35}}, "in_the_top_angstrom_of_a_cell_of_the_bare_face": "2 B", "area_angstrom2": 87.0, "film_principal_strains": [0.0024, -0.06], "angle_as_laid_between_film_shortest_in_plane_bond_and_face_shortest_repeat_degrees": 7.6, "k_mesh": [3, 3, 1], "crystals": ["NiAl is indexed in Pm-3m, with a = 2.857 Å, as DFT relaxed it. It started from the Crystallography Open Database's entry 9008802, which PET-MAD relaxed first."], "structure_relaxed_by_PET_MAD": {"cell_angstrom": [[-1.511, 7.853, 0.0], [-10.579, -2.618, 0.0], [0.0, 0.0, 27.105]], "elements": ["Ti", "Ti", "Ti", "Ti", "Ti", "Ti", "Ti", "Ti", "Ti", "Ti", "Ti", "B", "B", "B", "B", "B", "B", "B", "B", "B", "B", "B", "B", "B", "B", "B", "B", "B", "B", "B", "B", "B", "B", "Ti", "Ti", "Ti", "Ti", "Ti", "Ti", "Ti", "Ti", "Ti", "Ti", "Ti", "B", "B", "B", "B", "B", "B", "B", "B", "B", "B", "B", "B", "B", "B", "B", "B", "B", "B", "B", "B", "B", "B", "Ti", "Ti", "Ti", "Ti", "Ti", "Ti", "Ti", "Ti", "Ti", "Ti", "Ti", "B", "B", "B", "B", "B", "B", "B", "B", "B", "B", "B", "B", "B", "B", "B", "B", "B", "B", "B", "B", "B", "B", "Al", "Al", "Al", "Al", "Al", "Al", "Al", "Al", "Ni", "Ni", "Ni", "Ni", "Ni", "Ni", "Ni", "Ni", "Al", "Al", "Al", "Al", "Al", "Al", "Al", "Al", "Ni", "Ni", "Ni", "Ni", "Ni", "Ni", "Ni", "Ni", "Al", "Al", "Al", "Al", "Al", "Al", "Al", "Al", "Ni", "Ni", "Ni", "Ni", "Ni", "Ni", "Ni", "Ni", "Al", "Al", "Al", "Al", "Al", "Al", "Al", "Al", "Ni", "Ni", "Ni", "Ni", "Ni", "Ni", "Ni", "Ni"], "positions_angstrom": [[-9.067, 0.0, 5.5], [-10.579, 2.618, 5.5], [-6.045, 0.0, 5.5], [-7.556, 2.618, 5.5], [-9.067, 5.235, 5.5], [-3.022, 0.0, 5.5], [-4.534, 2.618, 5.5], [-6.045, 5.235, 5.5], [-10.579, -2.617, 5.5], [-1.511, 2.618, 5.5], [-3.022, 5.235, 5.5], [-9.068, 1.745, 7.03], [-10.579, 4.363, 7.03], [-6.045, 1.745, 7.03], [-7.556, 4.363, 7.03], [-7.556, -0.872, 7.03], [-3.022, 1.745, 7.03], [-4.534, 4.363, 7.03], [-4.534, -0.872, 7.03], [-10.579, -0.872, 7.03], [-1.511, 4.363, 7.03], [-3.022, 6.98, 7.03], [-7.556, 0.873, 7.03], [-9.068, 3.49, 7.03], [-4.534, 0.873, 7.03], [-6.045, 3.49, 7.03], [-7.556, 6.108, 7.03], [-1.511, 0.873, 7.03], [-3.022, 3.49, 7.03], [-4.534, 6.108, 7.03], [-9.068, -1.745, 7.03], [-10.579, 0.873, 7.03], [-1.511, 6.108, 7.03], [-9.068, 0.0, 8.648], [-10.579, 2.618, 8.648], [-6.045, 0.0, 8.648], [-7.556, 2.618, 8.648], [-9.068, 5.235, 8.648], [-3.022, 0.0, 8.648], [-4.534, 2.618, 8.648], [-6.045, 5.235, 8.648], [0.0, 0.0, 8.648], [-1.511, 2.618, 8.648], [-3.022, 5.235, 8.648], [-9.068, 1.746, 10.255], [-10.579, 4.363, 10.272], [-6.044, 1.744, 10.264], [-7.555, 4.361, 10.26], [-7.554, -0.876, 10.269], [-3.021, 1.745, 10.251], [-4.531, 4.364, 10.252], [-4.534, -0.873, 10.253], [-10.574, -0.876, 10.265], [-1.51, 4.365, 10.242], [-3.02, 6.982, 10.261], [-7.555, 0.873, 10.249], [-9.068, 3.488, 10.261], [-4.531, 0.873, 10.263], [-6.042, 3.49, 10.252], [-7.556, 6.107, 10.252], [-1.508, 0.872, 10.254], [-3.022, 3.494, 10.268], [-4.532, 6.11, 10.259], [-9.066, -1.747, 10.242], [-10.581, 0.877, 10.264], [-1.509, 6.108, 10.272], [-9.065, 0.008, 11.857], [-10.578, 2.621, 11.887], [-6.047, 0.006, 11.87], [-7.549, 2.613, 11.876], [-9.066, 5.216, 11.88], [-3.022, 0.005, 11.878], [-4.524, 2.611, 11.869], [-6.042, 5.235, 11.879], [0.004, -0.001, 11.888], [-1.509, 2.611, 11.856], [-3.019, 5.255, 11.88], [-9.04, 1.708, 13.431], [-10.569, 4.379, 13.586], [-6.033, 1.746, 13.544], [-7.563, 4.333, 13.484], [-7.575, -0.851, 13.546], [-3.026, 1.743, 13.403], [-4.498, 4.37, 13.412], [-4.56, -0.874, 13.419], [-10.564, -0.87, 13.537], [-1.509, 4.353, 13.298], [-3.036, 7.018, 13.511], [-7.547, 0.873, 13.399], [-9.048, 3.453, 13.512], [-4.541, 0.867, 13.542], [-6.012, 3.486, 13.415], [-7.584, 6.095, 13.412], [-1.534, 0.912, 13.436], [-2.996, 3.467, 13.541], [-4.52, 6.133, 13.49], [-9.062, -1.735, 13.3], [-10.588, 0.871, 13.534], [-1.518, 6.089, 13.603], [-12.999, 5.604, 15.47], [-13.765, 9.493, 15.443], [-15.673, 4.922, 15.426], [-16.451, 8.867, 15.503], [-18.264, 4.23, 15.504], [-19.04, 8.165, 15.436], [-20.949, 3.602, 15.446], [-21.712, 7.492, 15.475], [-12.07, 7.858, 15.547], [-11.308, 3.933, 15.584], [-14.774, 7.223, 15.442], [-13.933, 3.395, 15.436], [-17.356, 6.544, 15.56], [-16.618, 2.608, 14.712], [-19.943, 5.869, 15.442], [-19.256, 1.851, 15.443], [-13.406, 7.535, 17.533], [-12.65, 3.607, 17.549], [-16.023, 6.886, 17.548], [-15.306, 2.957, 17.468], [-18.687, 6.204, 17.548], [-17.89, 2.285, 17.467], [-21.306, 5.557, 17.532], [-20.548, 1.633, 17.55], [-11.686, 5.895, 17.49], [-12.446, 9.816, 17.49], [-14.355, 5.244, 17.484], [-15.106, 9.2, 17.468], [-16.974, 4.61, 17.542], [-17.732, 8.485, 17.541], [-19.602, 3.893, 17.472], [-20.352, 7.849, 17.487], [-13.01, 5.565, 19.585], [-13.765, 9.491, 19.585], [-15.654, 4.91, 19.585], [-16.41, 8.837, 19.585], [-18.299, 4.256, 19.585], [-19.055, 8.182, 19.585], [-20.944, 3.601, 19.585], [-21.699, 7.528, 19.585], [-12.065, 7.855, 19.585], [-11.309, 3.929, 19.585], [-14.71, 7.201, 19.585], [-13.954, 3.274, 19.585], [-17.354, 6.546, 19.585], [-16.599, 2.62, 19.585], [-19.999, 5.892, 19.585], [-19.244, 1.966, 19.585], [-13.387, 7.528, 21.605], [-12.632, 3.602, 21.605], [-16.032, 6.874, 21.605], [-15.276, 2.947, 21.605], [-18.677, 6.219, 21.605], [-17.921, 2.293, 21.605], [-21.322, 5.565, 21.605], [-20.566, 1.638, 21.605], [-11.687, 5.892, 21.605], [-12.443, 9.818, 21.605], [-14.332, 5.237, 21.605], [-15.088, 9.164, 21.605], [-16.977, 4.583, 21.605], [-17.732, 8.509, 21.605], [-19.621, 3.929, 21.605], [-20.377, 7.855, 21.605]]}, "structure_relaxed_by_DFT": {"cell_angstrom": [[-1.511, 7.853, 0.0], [-10.579, -2.618, 0.0], [0.0, 0.0, 27.105]], "elements": ["Ti", "Ti", "Ti", "Ti", "Ti", "Ti", "Ti", "Ti", "Ti", "Ti", "Ti", "B", "B", "B", "B", "B", "B", "B", "B", "B", "B", "B", "B", "B", "B", "B", "B", "B", "B", "B", "B", "B", "B", "Ti", "Ti", "Ti", "Ti", "Ti", "Ti", "Ti", "Ti", "Ti", "Ti", "Ti", "B", "B", "B", "B", "B", "B", "B", "B", "B", "B", "B", "B", "B", "B", "B", "B", "B", "B", "B", "B", "B", "B", "Ti", "Ti", "Ti", "Ti", "Ti", "Ti", "Ti", "Ti", "Ti", "Ti", "Ti", "B", "B", "B", "B", "B", "B", "B", "B", "B", "B", "B", "B", "B", "B", "B", "B", "B", "B", "B", "B", "B", "B", "Al", "Al", "Al", "Al", "Al", "Al", "Al", "Al", "Ni", "Ni", "Ni", "Ni", "Ni", "Ni", "Ni", "Ni", "Al", "Al", "Al", "Al", "Al", "Al", "Al", "Al", "Ni", "Ni", "Ni", "Ni", "Ni", "Ni", "Ni", "Ni", "Al", "Al", "Al", "Al", "Al", "Al", "Al", "Al", "Ni", "Ni", "Ni", "Ni", "Ni", "Ni", "Ni", "Ni", "Al", "Al", "Al", "Al", "Al", "Al", "Al", "Al", "Ni", "Ni", "Ni", "Ni", "Ni", "Ni", "Ni", "Ni"], "positions_angstrom": [[-9.067, 0.0, 5.5], [-10.579, 2.618, 5.5], [-6.045, 0.0, 5.5], [-7.556, 2.618, 5.5], [-9.067, 5.235, 5.5], [-3.022, 0.0, 5.5], [-4.534, 2.618, 5.5], [-6.045, 5.235, 5.5], [-10.579, -2.617, 5.5], [-1.511, 2.618, 5.5], [-3.022, 5.235, 5.5], [-9.068, 1.745, 7.03], [-10.579, 4.363, 7.03], [-6.045, 1.745, 7.03], [-7.556, 4.363, 7.03], [-7.556, -0.872, 7.03], [-3.022, 1.745, 7.03], [-4.534, 4.363, 7.03], [-4.534, -0.872, 7.03], [-10.579, -0.872, 7.03], [-1.511, 4.363, 7.03], [-3.022, 6.98, 7.03], [-7.556, 0.873, 7.03], [-9.068, 3.49, 7.03], [-4.534, 0.873, 7.03], [-6.045, 3.49, 7.03], [-7.556, 6.108, 7.03], [-1.511, 0.873, 7.03], [-3.022, 3.49, 7.03], [-4.534, 6.108, 7.03], [-9.068, -1.745, 7.03], [-10.579, 0.873, 7.03], [-1.511, 6.108, 7.03], [-9.068, 0.0, 8.648], [-10.579, 2.618, 8.648], [-6.045, 0.0, 8.648], [-7.556, 2.618, 8.648], [-9.068, 5.235, 8.648], [-3.022, 0.0, 8.648], [-4.534, 2.618, 8.648], [-6.045, 5.235, 8.648], [0.0, 0.0, 8.648], [-1.511, 2.618, 8.648], [-3.022, 5.235, 8.648], [-9.067, 1.746, 10.248], [-10.578, 4.364, 10.257], [-6.044, 1.745, 10.251], [-7.558, 4.363, 10.253], [-7.555, -0.876, 10.253], [-3.023, 1.744, 10.252], [-4.535, 4.365, 10.249], [-4.535, -0.874, 10.25], [-10.576, -0.876, 10.251], [-1.511, 4.367, 10.243], [-3.02, 6.981, 10.252], [-7.555, 0.873, 10.252], [-9.07, 3.49, 10.252], [-4.534, 0.872, 10.252], [-6.043, 3.491, 10.249], [-7.554, 6.105, 10.249], [-1.512, 0.871, 10.249], [-3.023, 3.493, 10.253], [-4.532, 6.107, 10.253], [-9.067, -1.75, 10.244], [-10.581, 0.876, 10.251], [-1.511, 6.107, 10.256], [-9.066, 0.002, 11.829], [-10.58, 2.618, 11.868], [-6.049, 0.005, 11.852], [-7.552, 2.616, 11.859], [-9.069, 5.22, 11.864], [-3.026, 0.001, 11.86], [-4.529, 2.612, 11.85], [-6.044, 5.234, 11.861], [0.002, 0.001, 11.869], [-1.511, 2.615, 11.83], [-3.02, 5.25, 11.865], [-9.051, 1.714, 13.39], [-10.579, 4.376, 13.552], [-6.028, 1.752, 13.506], [-7.556, 4.334, 13.447], [-7.574, -0.853, 13.524], [-3.03, 1.737, 13.413], [-4.506, 4.376, 13.398], [-4.561, -0.877, 13.388], [-10.57, -0.863, 13.496], [-1.507, 4.352, 13.294], [-3.031, 7.007, 13.476], [-7.55, 0.881, 13.411], [-9.057, 3.465, 13.477], [-4.549, 0.863, 13.501], [-6.015, 3.492, 13.385], [-7.582, 6.091, 13.401], [-1.528, 0.905, 13.396], [-3.002, 3.471, 13.522], [-4.53, 6.133, 13.448], [-9.07, -1.733, 13.298], [-10.586, 0.865, 13.496], [-1.51, 6.096, 13.558], [-12.998, 5.608, 15.422], [-13.773, 9.493, 15.416], [-15.669, 4.943, 15.371], [-16.452, 8.858, 15.475], [-18.27, 4.236, 15.475], [-19.05, 8.145, 15.382], [-20.947, 3.6, 15.419], [-21.719, 7.484, 15.426], [-12.073, 7.856, 15.484], [-11.312, 3.93, 15.542], [-14.763, 7.233, 15.436], [-13.944, 3.39, 15.35], [-17.36, 6.544, 15.518], [-16.616, 2.614, 14.72], [-19.959, 5.856, 15.44], [-19.258, 1.851, 15.352], [-13.398, 7.543, 17.482], [-12.66, 3.604, 17.494], [-16.023, 6.891, 17.502], [-15.312, 2.958, 17.396], [-18.694, 6.2, 17.503], [-17.891, 2.281, 17.396], [-21.32, 5.548, 17.482], [-20.545, 1.636, 17.495], [-11.698, 5.874, 17.441], [-12.442, 9.836, 17.441], [-14.358, 5.246, 17.441], [-15.109, 9.204, 17.439], [-16.973, 4.625, 17.485], [-17.742, 8.466, 17.487], [-19.608, 3.888, 17.441], [-20.359, 7.845, 17.444], [-13.012, 5.564, 19.533], [-13.768, 9.491, 19.533], [-15.657, 4.91, 19.533], [-16.413, 8.836, 19.533], [-18.302, 4.256, 19.533], [-19.058, 8.182, 19.533], [-20.947, 3.601, 19.533], [-21.702, 7.528, 19.533], [-12.068, 7.855, 19.533], [-11.312, 3.928, 19.533], [-14.713, 7.2, 19.533], [-13.957, 3.274, 19.533], [-17.357, 6.546, 19.533], [-16.602, 2.62, 19.533], [-20.002, 5.892, 19.533], [-19.246, 1.965, 19.533], [-13.39, 7.528, 21.553], [-12.635, 3.601, 21.553], [-16.035, 6.873, 21.553], [-15.279, 2.947, 21.553], [-18.68, 6.219, 21.553], [-17.924, 2.292, 21.553], [-21.324, 5.564, 21.553], [-20.569, 1.638, 21.553], [-11.69, 5.892, 21.553], [-12.446, 9.818, 21.553], [-14.335, 5.237, 21.553], [-15.09, 9.164, 21.553], [-16.98, 4.583, 21.553], [-17.735, 8.509, 21.553], [-19.624, 3.928, 21.553], [-20.38, 7.855, 21.553]]}, "run_times": ["search of a film's placings with PET-MAD (163 atoms): 124 s on 16 vCPUs (AMD EPYC).", "r²SCAN+rVV10 relaxation of a slab, 5 runs (64 to 163 atoms): 36 to 380 s each on 16 vCPUs (AMD EPYC)."]}